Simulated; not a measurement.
{"formula": "HfCuSi2", "space_group": "P4/nmm", "property": "electron–phonon coupling and superconductivity", "method": {"name": "Harmonic phonons and their coupling to the electrons by linear response in r²SCAN, without spin–orbit coupling, and then the isotropic Eliashberg equations, with an assumed μ* of 0.13, the conventional value (arXiv:cond-mat/9604124), which we take at the phonons' root mean square energy", "program": "dft", "known_error": "In our tests on 39 superconductors it gave 0.3 to 5.5 times the measured transition temperature, and typically 1.3 times, on 20 its λ was typically 1.5 times the value inferred from experiment, and a few metals that hardly superconduct, or don't, got transitions of up to 12 K."}, "notes": ["The mesh of phonons stands for a supercell 14 Å wide. The electrons' smearing of 0.4 eV, with which the phonons were calculated, can hide a weak charge-density wave. For the sums over the Fermi surface, the phonons and their coupling were interpolated onto a much denser mesh.", "A transition temperature of zero means that none was found down to 0.1 K.", "Our own script gets the gap at 0 K, which is Δ and not 2Δ, from the isotropic transition by Mitrović's fit, the coherence length from that gap, and the penetration depth from λ and the plasma energy, as means over directions for a crystal without defects."], "caution": "Some of these results are doubtful; see the notes after them.", "structure": {"origin_choice": 2, "cell": {"a": 3.661, "c": 8.991}, "sites": [["Hf", "2c", 0.25, 0.25, 0.2662], ["Cu", "2a", 0.75, 0.25, 0], ["Si", "2b", 0.75, 0.25, 0.5], ["Si", "2c", 0.25, 0.25, 0.8299]], "relaxed_in": "r²SCAN", "starting_structure": "a calculated one from the Materials Project"}, "values": {"electron_phonon_coupling_lambda": 0.38, "lambda_by_the_element_that_moves": {"Hf": 0.12, "Cu": 0.07, "Si": 0.18}, "three_lowest_branches_share_of_lambda_percent": 19, "most_strongly_coupled_share_of_the_zone_that_gives_half_of_lambda_percent": 42, "superconducting_temperature_K": 0.24, "superconducting_temperature_at_other_mu_star_K": {"0.10": 0.67, "0.16": 0}, "superconducting_temperature_anisotropic_K": 0.27, "superconducting_temperature_by_mcmillans_formula_K": 0.29, "superconducting_temperature_by_allen_and_dynes_formula_K": 0.29, "superconducting_gap_meV": 0.037, "london_penetration_depth_nm": 51, "coherence_length_nm": 2500, "sommerfeld_coefficient_with_phonon_enhancement_mJ_per_K2_per_mol_of_formula_units": 4.3, "states_of_both_spins_at_fermi_level_per_eV_per_atom": 0.33, "plasma_energy_eV": 4.5, "root_mean_square_fermi_speed_1e6_m_per_s": 0.6, "coupling_weighted_logarithmic_mean_phonon_energy_meV": 23, "coupling_weighted_root_mean_square_phonon_energy_meV": 28, "lambda_times_mean_square_phonon_energy_meV2": 300, "phonon_energy_below_which_half_of_lambda_lies_meV": 23, "highest_phonon_energy_meV": 47}, "ground_state": {"method": "r²SCAN", "program": "dft", "energy_above_hull_meV_per_atom": 8, "magnetic_order": "none"}, "notes_on_the_results": {"notes": ["The anisotropic transition temperature is from equations that let the gap vary over the Fermi surface, and follow the density of states away from the Fermi level. At a quarter of that temperature, the middle 90% of the states at the Fermi level have gaps of 0.031 to 0.051 meV, a spread of 52% of their mean. With a transition under 1 K, that spread is unsure, and isn't among the values.", "With an eighth of the points on the mesh for the Fermi surface, λ comes out 2% lower, and the transition within 0.1 K. The full mesh's density of states is within 3% of the converged one. The phonons' own mesh wasn't refined. At q = (0, 0, 0.5), q = (0.5, 0, 0.5) and q = (0.5, 0.5, 0.5) in the reciprocal axes of the cell that is given, where a distortion would double the primitive cell, the phonons are merely interpolated, so an instability there could be missed."]}, "run_times": {"this_property": ["r²SCAN single point, 2 runs (8 atoms): 5 s (100 k-points) and 12 s (726 k-points) on 4 vCPUs (AMD EPYC).", "r²SCAN relaxation (8 atoms, 294 k-points, 3 steps): 9 s on 4 vCPUs (AMD EPYC).", "r²SCAN DFPT electron–phonon coupling with its ground state, Boltzmann resistivity and Eliashberg equations (8 atoms, 128 k-points, 16-point q-mesh, 3,456-point fine k- and q-mesh): 21 min on 60 vCPUs (Intel Xeon).", "Together these used 21 vCPU-hours."]}}